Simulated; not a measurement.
{"formula": "La12Ni6Bi", "space_group": "Im-3", "property": "relaxed structure and formation energy", "method": {"name": "r²SCAN", "program": "dft", "known_error": "On alloys and other crystals with few anions or none in our tests, it missed measured formation enthalpies by 0.05 eV per atom and volumes by 1.5% on average. Its competing phases and elements may have used any of our builds. Put on one zero, their energies agreed within 0.13 meV per atom in nine of ten, but about one magnetic run in fifty ended in another state."}, "notes": ["A learned potential took the relaxation's first steps, and DFT finished it. No distortion of lower symmetry was looked for, except any that an order of spins or orbitals brings, so the crystal may be unstable against one.", "The values with spin–orbit coupling rest on a further run, with no atom moved. All the others leave it out.", "The hull is built from a list of measured and predicted phases of these elements, in the same method. Most of those were relaxed by a learned potential and then loosely by DFT, which in a few left the potential's cell as it was.", "In our tests the cohesive energies of 22 transition metals missed by 0.4 eV per atom on average, and a compound carries its elements' errors in proportion.", "Without spin–orbit coupling, which lowers free atoms of Tl, Pb, Bi and Po, the cohesive energy is too high.", "The states at the Fermi level are averaged over about 0.1 eV.", "The formation energy is relative to double hcp La, ferromagnetic fcc Ni and rhombohedral Bi.", "Our list of phases has no other structure of this formula, so none was compared."], "structure": {"cell": {"a": 10.283}, "sites": [["La", "24g", 0, 0.1826, 0.3146], ["Ni", "12e", 0.1238, 0, 0.5], ["Bi", "2a", 0, 0, 0]], "relaxed_in": "r²SCAN", "before_relaxation": {"source": "a calculated one from the Alexandria database", "space_group": "Im-3", "cell": {"a": 10.295}, "sites": [["La", "24g", 0, 0.1825, 0.3129], ["Ni", "12e", 0.1242, 0, 0.5], ["Bi", "2a", 0, 0, 0]]}}, "values": {"formation_energy_eV_per_atom": -0.334, "energy_above_hull_meV_per_atom": 8, "cohesive_energy_eV_per_atom": 4.41, "band_gap_eV": 0.0, "states_at_fermi_level_per_eV_per_atom": 1.21, "unenhanced_sommerfeld_coefficient_mJ_per_K2_per_mol_of_atoms": 2.86, "density_g_per_cm3": 6.8, "volume_Å3_per_atom": 28.62, "magnetic_order": "none", "formation_energy_with_spin_orbit_eV_per_atom": -0.332, "band_gap_with_spin_orbit_eV": 0.0, "states_at_fermi_level_with_spin_orbit_per_eV_per_atom": 1.18, "dimensions_of_bonding": 3, "is_polar": false, "nearest_neighbours_Å": {"Ni–Ni": 2.55, "La–Ni": 2.76, "La–Bi": 3.74}, "neighbours": {"La": "3 Ni (1 at 2.76 and 2 at 2.96 Å), 1 Bi at 3.74 Å and 10 La at 3.75 to 3.98 Å [1 more Ni at 3.81 Å]", "Ni": "1 Ni at 2.55 Å and 6 La (2 at 2.76 and 4 at 2.96 Å)", "Bi": "12 La at 3.74 Å [icosahedron]"}, "lowest_mixture_of_other_formulas": [{"formula": "La7Ni3", "space_group": "P6_3mc", "share_of_atoms": 0.526, "formation_energy_eV_per_atom": -0.2, "structure_is_from": "the Materials Project"}, {"formula": "La3NiBi", "space_group": "Pnma", "share_of_atoms": 0.263, "formation_energy_eV_per_atom": -0.689, "structure_is_by_analogy": true}, {"formula": "LaNi", "space_group": "Cmcm", "share_of_atoms": 0.21, "formation_energy_eV_per_atom": -0.264, "structure_is_from": "the Materials Project"}], "energy_above_that_mixture_meV_per_atom": 8}, "notes_on_the_results": {"notes": ["The relaxed crystal is itself among the listed phases, one from Alexandria.", "No lower state came from starting with parallel or opposed spins."]}, "run_times": {"relaxation_and_ground_state": ["The learned potential PET-OMat, first guess at the structure, which DFT may not use (19 atoms): 8 s on 4 vCPUs (AMD EPYC).", "r²SCAN single point, 6 runs (19 atoms): from 19 s (4×4×4 k-mesh, light settings) to 63 s (3×3×3 k-mesh, spin-polarised) on 4 vCPUs (AMD EPYC), summing to 3.5 min.", "r²SCAN single point, 11 runs: from 15 s (19 atoms, 6×6×6 k-mesh) to 47 s (19 atoms, 4×4×4 k-mesh, spin-polarised, light settings) on 16 vCPUs (AMD EPYC), summing to 5.0 min.", "r²SCAN relaxation (19 atoms, 5×5×5 k-mesh, 4 steps): 10 s on 16 vCPUs (AMD EPYC).", "r²SCAN single point with band energies (19 atoms, 5×5×5 k-mesh, bands at 35 k-points): 16 s on 16 vCPUs (AMD EPYC).", "r²SCAN single point with density of states (19 atoms, 32 k-points, 256-point k-mesh for the density of states): 12 s on 16 vCPUs (AMD EPYC).", "r²SCAN+SOC single point with density of states (19 atoms, 32 k-points, 256-point k-mesh for the density of states): 65 s on 16 vCPUs (AMD EPYC).", "Together these used 2.0 vCPU-hours."]}}